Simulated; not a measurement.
{"title": "Diffusion of Zr through TiSi, by Ti vacancies", "series": ["Guests in TiSi, on the Ti site", "Zr in silicides, on a metal's site"], "method": "Plane-wave PAW DFT in our DFT code, in a neutral periodic cell of the ideal crystal, of fixed size, at 0 K, with no zero-point energy or spin–orbit coupling. The learned potential PET-MAD-S 1.6 proposed starting structures, and gives none of the values. r²SCAN relaxed them with quicker settings: a 2×2×2 k-mesh, a smearing of 0.2 eV, coarser grids, larger cores for a host's late metals, and plane waves that fade out around 390 eV. r²SCAN's energies are single points at those structures, on a 6×6×5 mesh (interpolated from a coarser one) with that cutoff at 390 eV and a search for lower electronic and magnetic states, and are extrapolated from a smearing of 0.1 eV to none. PBEsol, RPBE and optB86b-vdW gave single points on the coarse mesh, with spin only where r²SCAN has moments and with those structures stretched to each one's own lattice, and take r²SCAN's correction for the mesh.", "search": "The potential found 18 forms and tried 62 paths between them. r²SCAN then made 15 relaxations, screened the saddles that could matter by single points, and made 9 climbing-image elastic bands, from bent starts. No saddle's vibrations were calculated. The search allows one vacancy, within 5.8 Å of the guest, and at most one host atom on a wrong site, so it leaves out clusters of vacancies. This is diffusion through the perfect lattice, while in a real film grain boundaries are often much faster.", "definitions": "The migration barrier is the highest saddle of the lowest path found on which the guest can travel without end, over the defect's lowest form. The pair has to travel as a whole, so the vacancy must also get round the guest, or leave it and come back. A binding energy is positive where the two attract. The activation energies are the highest saddle over the lone guest on its site, with and without the cost of making the vacancy, and hold at low temperature while few guests are paired. But where a vacancy costs less than the binding energy, most guests on these sites are paired in equilibrium, so the one with equilibrium vacancies counts from the pair, and equals the migration barrier. Clusters aren't allowed for. A guest that prefers another sort of site has to pay that difference too. A removed host atom goes to a reservoir at either of two limits. Each is where the host meets that pure element (hexagonal close-packed Ti; diamond-cubic Si) or, if that comes first, where the other element's vacancies cost nothing. Each method has its own limits, which are named as in r²SCAN. These are outer bounds, which ignore antisites, the host's other compounds and any that the guest would form. A relaxation volume is by how much the defect would swell the crystal at a fixed shape (which the bulk modulus also assumes), and directions are on the conventional cell's three axes.", "known_errors": "Against measurements, the main method's activation energies with equilibrium vacancies, taken at a pure element's chemical potential or midway between the two and not at these records' narrower limits, were 51% off on average (2.25 eV, and at worst 101% too high, for Mo in MoSi₂) for 10 cases in TiC, ZrC, NbC, NiAl, MoSi₂, TiSi₂, CoSi₂ and TiN, and 9 were too high. That misses our mark for the values. The other functionals erred alike. The cell's size and the search's limits explain a part. The rest, which wasn't tested, is probably that real samples are off stoichiometry, and diffuse by clusters of defects or along boundaries. So diffusion in a real film may be many decades faster. The barrier wasn't checked apart from the other terms. In tests, a final mesh 1.6 times as dense moved 9 barriers by 0.01 eV on average (0.4% of their size, and 0.03 eV at most), and 21 vacancies' formation energies by 0.03 eV on average (1.4% of their size, and 0.13 eV at most). Cells of twice the size moved 14 barriers by 0.09 eV on average (3.0% of their size, and 0.39 eV at most), and 12 vacancies' formation energies by 0.07 eV on average (2.3% of their size, and 0.29 eV at most). VASP in our DFT code's place moved 7 barriers by 0.01 eV on average (0.3% of their size, and 0.02 eV at most), and 4 vacancies' formation energies by 0.01 eV on average (0.3% of their size, and 0.02 eV at most). The search can miss a lower path or form. Of 53 routes that a test searched again, twice as hard and with other potentials, 4 ended with a saddle or a resting form over 0.1 eV lower, and 2 with one that much higher, by up to 23% of the barrier. Binding energies are less sure in proportion. The denser mesh moved 7 of them by 0.03 eV on average (9% of their size, and 0.06 eV at most), and the larger cells moved 10 by 0.04 eV (10%, and 0.14 eV at most).", "host": {"name": "TiSi", "structure": "FeB type", "space_group": "Pnma (62)", "r²SCAN lattice constants, Å": [6.507, 3.631, 4.99], "r²SCAN bulk modulus, GPa": 155, "supercell": "96 sites, at least 11.91 Å from their images", "formation energy, eV per atom": {"r²SCAN": -0.81, "PBEsol": -0.85, "RPBE": -0.74, "optB86b-vdW": -0.77}, "r²SCAN mean Bader charges, e": {"Ti": 1.26, "Si": -1.26}, "r²SCAN chemical potentials, in eV from the pure elements'": {"Ti-rich": {"Ti": 0.0, "Si": -1.61}, "Si-rich": {"Ti": -1.61, "Si": 0.0}}}, "values": {"migration barrier, eV": {"r²SCAN": 3.47, "PBEsol": 3.53, "RPBE": 3.24, "optB86b-vdW": 3.41}, "vacancy's formation energy, eV": {"against pure Ti": {"r²SCAN": 3.43, "PBEsol": 3.44, "RPBE": 3.09, "optB86b-vdW": 3.26}, "Ti-rich": {"r²SCAN": 3.43, "PBEsol": 3.44, "RPBE": 3.09, "optB86b-vdW": 3.26}, "Si-rich": {"r²SCAN": 1.82, "PBEsol": 1.74, "RPBE": 1.61, "optB86b-vdW": 1.71}}, "activation energy with equilibrium vacancies, eV": {"Ti-rich": {"r²SCAN": 6.85, "PBEsol": 6.92, "RPBE": 6.29, "optB86b-vdW": 6.62}, "Si-rich": {"r²SCAN": 5.24, "PBEsol": 5.21, "RPBE": 4.81, "optB86b-vdW": 5.07}}, "binding energy of the lowest pair, eV": {"r²SCAN": 0.05, "PBEsol": 0.05, "RPBE": 0.04, "optB86b-vdW": 0.05}, "activation energy at a fixed concentration of vacancies, eV": {"r²SCAN": 3.42, "PBEsol": 3.48, "RPBE": 3.2, "optB86b-vdW": 3.36}, "r²SCAN binding energy of a pair 4.99 Å apart, partly with the quicker settings, eV": 0.0, "the path's highest hop that moves the guest": {"in which": "the guest moves 3.15 Å", "its top over the lowest pair, eV": {"r²SCAN": 3.18, "PBEsol": 3.21, "RPBE": 3.04, "optB86b-vdW": 3.13}}, "directions": "That barrier is for travel along [0 1 0] or any equivalent. A vacancy that goes further than 5.8 Å from the guest wasn't tried, and might open more directions at that barrier.", "migration barrier in all three dimensions (an upper bound), eV": {"r²SCAN": 3.99, "PBEsol": 4.0, "RPBE": 3.75, "optB86b-vdW": 3.89}, "agreement": "r²SCAN, PBEsol, RPBE and optB86b-vdW put the migration barrier from 3.24 to 3.53 eV, a spread of 8% of r²SCAN's value."}, "rates": {"about": "Each is log₁₀ of a rate in s⁻¹, as ν exp(−E/kT) with that functional's energy. ν is 5.7 THz, the frequency in a sine-shaped well of the limiting hop's r²SCAN height, length and mass. That leaves out the entropy and the number of equivalent hops, which can add two or more decades, and an error of 0.1 eV is 0.75 decades at 400 °C.", "one pair's passages over the highest saddle": {"100 °C": {"r²SCAN": -34.1, "PBEsol": -34.9, "RPBE": -31.0, "optB86b-vdW": -33.3}, "400 °C": {"r²SCAN": -13.2, "PBEsol": -13.7, "RPBE": -11.5, "optB86b-vdW": -12.8}, "800 °C": {"r²SCAN": -3.5, "PBEsol": -3.8, "RPBE": -2.5, "optB86b-vdW": -3.3}}}, "the lowest form, in r²SCAN": {"form": "The guest is on a site of Ti, 0.03 Å from its centre. Empty site: Ti (5.0 Å from the guest).", "guest's nearest atoms' distances, Å": {"Si": [2.63, 2.63, 2.64, 2.65, 2.74, 2.76, 2.77], "Ti": [3.19, 3.22, 3.23, 3.23, 3.25, 3.25]}, "guest's Bader charge, e": 1.33, "guest's Bader volume, Å³": 13.9, "guest's moment, μB": 0.0, "relaxation volume, Å³": 4.1, "atoms around the guest (x y z from it, Å)": "Si -0.89 -0.03 -2.47; Si -1.49 1.82 1.18; Si 1.86 -1.87 0.09; Si -1.48 -1.87 1.17; Si 1.98 1.89 0.16; Si 2.41 -0.01 -1.35; Si -0.90 -0.03 2.62; Ti -2.31 1.80 -1.28; Ti 0.96 1.80 -2.49; Ti -2.31 -1.85 -1.28; Ti 0.92 1.79 2.53; Ti 0.97 -1.84 -2.49; Ti 0.94 -1.84 2.50; Ti 3.26 -0.05 1.22; Ti -3.28 -0.03 1.23"}, "the highest saddle, in r²SCAN": {"on a hop in which": "an atom of Ti moves 3.26 Å", "that atom's nearest atoms' distances, Å": {"Si": [2.35, 2.41, 2.55, 2.72, 2.82], "Ti": [2.71, 2.76]}, "guest's nearest atoms' distances, Å": {"Si": [2.63, 2.65, 2.65, 2.67, 2.67, 2.73, 2.85], "Ti": [3.22, 3.23, 3.25, 3.25, 3.27, 3.35]}, "guest's Bader charge, e": 1.35, "guest's Bader volume, Å³": 14.1, "guest's moment, μB": 0.0, "relaxation volume, Å³": 12.9, "atoms around the guest (x y z from it, Å)": "Si -0.91 -0.04 -2.46; Si 1.85 -1.89 0.09; Si -1.54 1.82 1.17; Si 2.07 1.69 -0.09; Si -1.50 -1.87 1.18; Si -0.85 0.00 2.59; Si 2.45 -0.12 -1.45; Ti -2.35 1.78 -1.29; Ti 0.98 1.75 -2.53; Ti -2.32 -1.87 -1.28; Ti 0.91 -1.87 2.49; Ti 0.93 -1.87 -2.51; Ti 0.73 2.98 1.35"}, "path": {"about": "Energies here are r²SCAN's with the quicker settings, over form A, which is the lowest with the final ones. These hops can be repeated without end, and each round advances the guest by 1.82 Å along [0 1 0] on average.", "forms": {"A": {"energy, eV": 0.0, "form": "The guest is on a site of Ti, 0.03 Å from its centre. Empty site: Ti (5.0 Å from the guest)."}, "B": {"energy, eV": 0.09, "form": "The guest is on a site of Ti, 0.02 Å from its centre. Empty site: Ti (3.3 Å from the guest)."}, "C": {"energy, eV": 0.04, "form": "The guest is on a site of Ti, 0.01 Å from its centre. Empty site: Ti (3.5 Å from the guest)."}, "D": {"energy, eV": 0.12, "form": "The guest is on a site of Ti, 0.02 Å from its centre. Empty site: Ti (3.6 Å from the guest)."}, "E": {"energy, eV": 0.04, "form": "The guest is on a site of Ti, 0.02 Å from its centre. Empty site: Ti (3.2 Å from the guest)."}}, "hops": [{"from": "A", "to": "B", "in which": "an atom of Ti moves 3.27 Å", "top, eV": 3.14}, {"from": "B", "to": "C", "in which": "an atom of Ti moves 3.27 Å", "top, eV": 3.18}, {"from": "C", "to": "B", "in which": "an atom of Ti moves 3.27 Å", "top, eV": 3.18}, {"from": "B", "to": "D", "in which": "an atom of Ti moves 3.26 Å", "top, eV": 3.47}, {"from": "D", "to": "E", "in which": "an atom of Ti moves 3.24 Å", "top, eV": 3.1}, {"from": "E", "to": "E", "in which": "the guest moves 3.15 Å", "top, eV": 3.16}, {"from": "E", "to": "D", "in which": "an atom of Ti moves 3.24 Å", "top, eV": 3.1}, {"from": "D", "to": "B", "in which": "an atom of Ti moves 3.26 Å", "top, eV": 3.47}, {"from": "B", "to": "A", "in which": "an atom of Ti moves 3.27 Å", "top, eV": 3.14}]}, "run_times": ["r²SCAN relaxation of the perfect supercell, in our DFT code (96 atoms): 67 s on 16 vCPUs (AMD EPYC).", "r²SCAN single points at the full cutoff, on the fine mesh with a search for lower electronic states, and on the coarse mesh, in our DFT code, 11 runs (95 to 96 atoms): 22 to 49 s each on one H100.", "single points in PBEsol, RPBE, optB86b-vdW, in our DFT code, 4 runs (95 to 96 atoms): 13 to 34 s each on one H100.", "relaxations of a reference crystal or molecule in each functional, in our DFT code, 8 runs (2 to 8 atoms): 5 to 53 s each on 8 vCPUs (AMD EPYC).", "a search for forms and paths with the learned potential PET-MAD-S 1.6, which only proposes structures (95 atoms): 600 s on 8 vCPUs (AMD EPYC).", "a stretch of the search for the lowest path, which is many r²SCAN relaxations and elastic bands, in our DFT code (95 atoms): 130 s on one H100.", "a search for single sites' forms with the learned potential PET-MAD-S 1.6, which only proposes structures, 2 runs (95 to 96 atoms): 55 to 288 s each on 4 vCPUs (Intel Xeon).", "r²SCAN relaxations of one site, in our DFT code, 2 runs (95 to 96 atoms): 73 to 77 s each on 8 vCPUs (AMD EPYC, Intel Xeon 6975P-C)."]}